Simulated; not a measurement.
{"formula": "BaCr(AsO4)2", "space_group": "C2/m", "property": "magnetic ground state among collinear orders", "method": {"name": "r²SCAN+U (U = 1 eV on Cr)", "program": "dft", "known_error": "On oxides and halides with a U in our tests, it told rightly whether a magnet has a net moment or is an antiferromagnet in 158 of 184, missed measured ordered moments by 0.3 μB on average, and gave an order to 10 of 11 that really have none. Its competing phases and elements may have used one too. Put on one zero, their energies agreed within 0.13 meV per atom in nine of ten, but about one magnetic run in fifty ended in another state."}, "notes": ["The moments are spins alone, and a site's is that within a sphere whose radius is about 0.4 of its atom's shortest bond.", "A label such as O1 counts that element's sites, in the structure's order."], "caution": "Some of these results are doubtful; see the notes after them.", "structure": {"cell": {"a": 8.072, "b": 5.394, "c": 7.823, "beta": 95.4}, "sites": [["Ba", "2a", 0, 0, 0], ["Cr", "2c", 0, 0, 0.5], ["As", "4i", 0.3756, 0, 0.6987], ["O", "4i", 0.229, 0, 0.5268], ["O", "4i", 0.3147, 0, 0.8955], ["O", "8j", 0.0041, 0.2442, 0.3183]], "relaxed_in": "r²SCAN+U (U = 1 eV on Cr)", "starting_structure": "a calculated one, made by putting other elements into a structure from the Materials Project or the Crystallography Open Database and relaxing it with the learned potential PET-OMat"}, "values": {"magnetic_order": "antiferromagnetic", "kind_of_order_is_decided_in_this_method": true, "net_moment_μB_per_formula_unit": 0.0, "site_moments_μB": {"Cr": [1.73, -1.73], "O1": [0.07, -0.07]}, "list_of_orders": [{"order": "the ground state's order (spins opposed in half of the Cr–Cr pairs at 4.85 Å and all at 7.82 Å)", "energy_meV_per_magnetic_atom": -3.3}, {"order": "spins opposed in half of the Cr–Cr pairs at 4.85 Å and none at 7.82 Å", "energy_meV_per_magnetic_atom": -3.2}, {"order": "spins opposed in none of the Cr–Cr pairs at 4.85 Å and all at 7.82 Å", "energy_meV_per_magnetic_atom": -0.1}, {"order": "parallel spins", "energy_meV_per_magnetic_atom": 0}, {"order": "spins opposed in all of the Cr–Cr pairs at 4.85 Å and all at 7.82 Å", "energy_meV_per_magnetic_atom": 1.4}]}, "ground_state": {"method": "r²SCAN+U", "program": "dft", "energy_above_hull_meV_per_atom": 28}, "notes_on_the_results": {"notes": ["By their coarse meshes of k-points, the list's energies can be several meV off.", "Spins are opposed in half of the Cr–Cr pairs at 4.85 Å and in all at 5.39 Å. The spins form alternating (1 1 −1) layers, 4.0 Å apart.", "This is the lowest state found from 11 collinear starts. The list's distances and energies, per Cr, are from rougher runs with fewer k-points, on the structure relaxed from parallel spins. With the full k-points, and relaxed only where that promised a gain, this state lies 3.3 meV per Cr below parallel spins. Relaxing this order promised next to no gain, so its structure is the one to which the parallel start relaxed. The list leaves out further states, from +1.5 up.", "The electrons with a U may settle in several states, and this is the lowest that a search found in this cell.", "In our tests on oxides of tetravalent or pentavalent Cr, so narrow a gap in r²SCAN with a U was typically a quarter of HSE06's. So it may be several times too narrow, though the only one that we could set against measurement was too wide."]}}